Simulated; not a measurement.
{"formula": "BaSr11Al4O16F4", "space_group": "P422", "property": "infrared spectrum", "method": {"name": "r²SCAN, from the harmonic vibrations at Γ and the Born charges", "program": "dft", "known_error": "In our tests of r²SCAN on 200 measured infrared and Raman lines of 41 crystals, half of the frequencies were within 1.6% and nine in ten within 7%, soft ones worst, but no intensity was compared with a measurement."}, "notes": ["By symmetry, the optical modes are 11A1 + 9B1 + 11B2, seen in Raman spectra alone; 16A2, seen in infrared spectra alone; and 29E, seen in both Raman and infrared spectra.", "Only a few kinds of bond are examined in naming a mode's motion, so it may also stretch others.", "The lines are at their harmonic, transverse frequencies. Stability away from Γ wasn't calculated. Intensities are areas, averaged over directions and for a mole of the formula as it's written. A relative one has the largest as 100, and is null where symmetry forbids the line. Brackets give the direction of the field that is absorbed. Only the main shares of the kinetic energy are given.", "The remaining notes are on the crystal's structure and ground state.", "The gap in r²SCAN is typically 20 to 30% too narrow, by our tests."], "values": {"infrared_active_lines": 45, "strongest_line_cm-1": 704, "its_intensity_km_per_mol": 4261, "total_intensity_km_per_mol": 19429, "highest_polar_longitudinal_frequency_cm-1": 823, "lines": [{"frequency_cm-1": 46, "symmetry": "A2 (∥ c)", "relative_intensity": 0, "raman_active": false, "kinetic_energy": "O 41%, Sr 30%, F 28%"}, {"frequency_cm-1": 73, "symmetry": "E (⊥ c)", "relative_intensity": 0, "raman_active": true, "kinetic_energy": "Sr 96%"}, {"frequency_cm-1": 75, "symmetry": "E (⊥ c)", "relative_intensity": 5, "raman_active": true, "kinetic_energy": "Sr 87%"}, {"frequency_cm-1": 83, "symmetry": "E (⊥ c)", "relative_intensity": 6, "raman_active": true, "kinetic_energy": "Sr 83%"}, {"frequency_cm-1": 88, "symmetry": "A2 (∥ c)", "relative_intensity": 1, "raman_active": false, "kinetic_energy": "Sr 61%, Ba 25%"}, {"frequency_cm-1": 95, "symmetry": "E (⊥ c)", "relative_intensity": 9, "raman_active": true, "kinetic_energy": "Ba 58%, Sr 32%"}, {"frequency_cm-1": 99, "symmetry": "E (⊥ c)", "relative_intensity": 0, "raman_active": true, "kinetic_energy": "Sr 85%"}, {"frequency_cm-1": 105, "symmetry": "A2 (∥ c)", "relative_intensity": 5, "raman_active": false, "kinetic_energy": "Sr 66%, F 28%"}, {"frequency_cm-1": 119, "symmetry": "A2 (∥ c)", "relative_intensity": 0, "raman_active": false, "kinetic_energy": "Ba 47%, Sr 43%"}, {"frequency_cm-1": 120, "symmetry": "B2", "relative_intensity": null, "raman_active": true, "kinetic_energy": "Sr 73%, O 27%"}, {"frequency_cm-1": 121, "symmetry": "E (⊥ c)", "relative_intensity": 0, "raman_active": true, "kinetic_energy": "Sr 73%"}, {"frequency_cm-1": 127, "symmetry": "B1", "relative_intensity": null, "raman_active": true, "kinetic_energy": "Sr 100%"}, {"frequency_cm-1": 129, "symmetry": "A2 (∥ c)", "relative_intensity": 9, "raman_active": false, "kinetic_energy": "Sr 65%"}, {"frequency_cm-1": 132, "symmetry": "B2", "relative_intensity": null, "raman_active": true, "kinetic_energy": "O 70%, Sr 30%", "motion": "turns AlO₄ groups"}, {"frequency_cm-1": 137, "symmetry": "B2", "relative_intensity": null, "raman_active": true, "kinetic_energy": "Sr 84%, O 15%"}, {"frequency_cm-1": 138, "symmetry": "E (⊥ c)", "relative_intensity": 0, "raman_active": true, "kinetic_energy": "Sr 89%"}, {"frequency_cm-1": 139, "symmetry": "A1", "relative_intensity": null, "raman_active": true, "kinetic_energy": "F 62%, Sr 32%"}, {"frequency_cm-1": 143, "symmetry": "B1", "relative_intensity": null, "raman_active": true, "kinetic_energy": "Sr 100%"}, {"frequency_cm-1": 153, "symmetry": "A2 (∥ c)", "relative_intensity": 0, "raman_active": false, "kinetic_energy": "O 49%, Sr 46%"}, {"frequency_cm-1": 159, "symmetry": "E (⊥ c)", "relative_intensity": 0, "raman_active": true, "kinetic_energy": "O 81%", "motion": "shifts AlO₄ groups"}, {"frequency_cm-1": 161, "symmetry": "B2", "relative_intensity": null, "raman_active": true, "kinetic_energy": "O 88%", "motion": "turns AlO₄ groups"}, {"frequency_cm-1": 163, "symmetry": "A1", "relative_intensity": null, "raman_active": true, "kinetic_energy": "F 59%, Sr 32%"}, {"frequency_cm-1": 167, "symmetry": "A1", "relative_intensity": null, "raman_active": true, "kinetic_energy": "Sr 99%"}, {"frequency_cm-1": 172, "symmetry": "A2 (∥ c)", "relative_intensity": 0, "raman_active": false, "kinetic_energy": "Sr 95%"}, {"frequency_cm-1": 173, "symmetry": "E (⊥ c)", "relative_intensity": 2, "raman_active": true, "kinetic_energy": "Sr 60%, O 25%"}, {"frequency_cm-1": 176, "symmetry": "E (⊥ c)", "relative_intensity": 1, "raman_active": true, "kinetic_energy": "Sr 87%"}, {"frequency_cm-1": 179, "symmetry": "E (⊥ c)", "relative_intensity": 18, "raman_active": true, "kinetic_energy": "O 64%, Sr 24%"}, {"frequency_cm-1": 183, "symmetry": "E (⊥ c)", "relative_intensity": 20, "raman_active": true, "kinetic_energy": "O 57%, Sr 34%"}, {"frequency_cm-1": 185, "symmetry": "E (⊥ c)", "relative_intensity": 64, "raman_active": true, "kinetic_energy": "O 65%, Sr 24%"}, {"frequency_cm-1": 191, "symmetry": "E (⊥ c)", "relative_intensity": 0, "raman_active": true, "kinetic_energy": "O 62%, Sr 24%"}, {"frequency_cm-1": 191, "symmetry": "A1", "relative_intensity": null, "raman_active": true, "kinetic_energy": "Sr 95%"}, {"frequency_cm-1": 197, "symmetry": "B2", "relative_intensity": null, "raman_active": true, "kinetic_energy": "Sr 82%"}, {"frequency_cm-1": 198, "symmetry": "A2 (∥ c)", "relative_intensity": 2, "raman_active": false, "kinetic_energy": "F 72%, Sr 19%"}, {"frequency_cm-1": 211, "symmetry": "E (⊥ c)", "relative_intensity": 14, "raman_active": true, "kinetic_energy": "O 79%"}, {"frequency_cm-1": 221, "symmetry": "B1", "relative_intensity": null, "raman_active": true, "kinetic_energy": "Sr 97%"}, {"frequency_cm-1": 223, "symmetry": "A2 (∥ c)", "relative_intensity": 62, "raman_active": false, "kinetic_energy": "O 53%, Sr 41%"}, {"frequency_cm-1": 235, "symmetry": "A1", "relative_intensity": null, "raman_active": true, "kinetic_energy": "F 62%, Sr 29%"}, {"frequency_cm-1": 238, "symmetry": "B1", "relative_intensity": null, "raman_active": true, "kinetic_energy": "O 100%", "motion": "bends AlO₄ groups"}, {"frequency_cm-1": 240, "symmetry": "A2 (∥ c)", "relative_intensity": 2, "raman_active": false, "kinetic_energy": "O 45%, Sr 38%, F 15%"}, {"frequency_cm-1": 244, "symmetry": "E (⊥ c)", "relative_intensity": 0, "raman_active": true, "kinetic_energy": "O 84%", "motion": "turns AlO₄ groups"}, {"frequency_cm-1": 248, "symmetry": "A2 (∥ c)", "relative_intensity": 0, "raman_active": false, "kinetic_energy": "O 43%, F 30%, Sr 27%"}, {"frequency_cm-1": 250, "symmetry": "B1", "relative_intensity": null, "raman_active": true, "kinetic_energy": "O 99%", "motion": "bends AlO₄ groups"}, {"frequency_cm-1": 254, "symmetry": "E (⊥ c)", "relative_intensity": 0, "raman_active": true, "kinetic_energy": "O 81%", "motion": "turns AlO₄ groups"}, {"frequency_cm-1": 257, "symmetry": "B2", "relative_intensity": null, "raman_active": true, "kinetic_energy": "O 74%, Al 25%", "motion": "shifts AlO₄ groups"}, {"frequency_cm-1": 286, "symmetry": "B2", "relative_intensity": null, "raman_active": true, "kinetic_energy": "O 65%, Al 20%", "motion": "shifts AlO₄ groups"}, {"frequency_cm-1": 287, "symmetry": "E (⊥ c)", "relative_intensity": 0, "raman_active": true, "kinetic_energy": "F 94%"}, {"frequency_cm-1": 291, "symmetry": "E (⊥ c)", "relative_intensity": 7, "raman_active": true, "kinetic_energy": "F 94%"}, {"frequency_cm-1": 299, "symmetry": "A2 (∥ c)", "relative_intensity": 0, "raman_active": false, "kinetic_energy": "O 56%, Al 41%", "motion": "shifts AlO₄ groups"}, {"frequency_cm-1": 305, "symmetry": "E (⊥ c)", "relative_intensity": 7, "raman_active": true, "kinetic_energy": "F 84%"}, {"frequency_cm-1": 314, "symmetry": "B1", "relative_intensity": null, "raman_active": true, "kinetic_energy": "O 100%", "motion": "bends AlO₄ groups"}, {"frequency_cm-1": 325, "symmetry": "E (⊥ c)", "relative_intensity": 0, "raman_active": true, "kinetic_energy": "F 76%, O 17%"}, {"frequency_cm-1": 344, "symmetry": "A1", "relative_intensity": null, "raman_active": true, "kinetic_energy": "O 92%", "motion": "bends AlO₄ groups"}, {"frequency_cm-1": 353, "symmetry": "A1", "relative_intensity": null, "raman_active": true, "kinetic_energy": "O 89%", "motion": "bends AlO₄ groups"}, {"frequency_cm-1": 358, "symmetry": "B1", "relative_intensity": null, "raman_active": true, "kinetic_energy": "O 98%", "motion": "bends AlO₄ groups"}, {"frequency_cm-1": 404, "symmetry": "E (⊥ c)", "relative_intensity": 0, "raman_active": true, "kinetic_energy": "O 62%, Al 37%", "motion": "bends AlO₄ groups"}, {"frequency_cm-1": 419, "symmetry": "A1", "relative_intensity": null, "raman_active": true, "kinetic_energy": "O 99%", "motion": "bends AlO₄ groups"}, {"frequency_cm-1": 426, "symmetry": "E (⊥ c)", "relative_intensity": 3, "raman_active": true, "kinetic_energy": "O 73%, Al 22%", "motion": "bends AlO₄ groups"}, {"frequency_cm-1": 428, "symmetry": "A1", "relative_intensity": null, "raman_active": true, "kinetic_energy": "O 92%", "motion": "bends AlO₄ groups"}, {"frequency_cm-1": 430, "symmetry": "E (⊥ c)", "relative_intensity": 26, "raman_active": true, "kinetic_energy": "O 57%, Al 37%", "motion": "bends AlO₄ groups"}, {"frequency_cm-1": 432, "symmetry": "E (⊥ c)", "relative_intensity": 0, "raman_active": true, "kinetic_energy": "O 75%, Al 20%", "motion": "bends AlO₄ groups"}, {"frequency_cm-1": 449, "symmetry": "A2 (∥ c)", "relative_intensity": 6, "raman_active": false, "kinetic_energy": "O 62%, Al 33%", "motion": "bends AlO₄ groups"}, {"frequency_cm-1": 455, "symmetry": "A2 (∥ c)", "relative_intensity": 0, "raman_active": false, "kinetic_energy": "O 85%", "motion": "bends AlO₄ groups"}, {"frequency_cm-1": 456, "symmetry": "B2", "relative_intensity": null, "raman_active": true, "kinetic_energy": "O 71%, Al 29%", "motion": "bends AlO₄ groups"}, {"frequency_cm-1": 493, "symmetry": "B2", "relative_intensity": null, "raman_active": true, "kinetic_energy": "O 69%, Al 28%", "motion": "bends AlO₄ groups"}, {"frequency_cm-1": 679, "symmetry": "E (⊥ c)", "relative_intensity": 7, "raman_active": true, "kinetic_energy": "O 60%, Al 39%", "motion": "stretches Al–O antisymmetrically"}, {"frequency_cm-1": 687, "symmetry": "A1", "relative_intensity": null, "raman_active": true, "kinetic_energy": "O 100%", "motion": "stretches Al–O symmetrically"}, {"frequency_cm-1": 690, "symmetry": "B1", "relative_intensity": null, "raman_active": true, "kinetic_energy": "O 100%", "motion": "stretches Al–O symmetrically"}, {"frequency_cm-1": 692, "symmetry": "E (⊥ c)", "relative_intensity": 0, "raman_active": true, "kinetic_energy": "O 56%, Al 44%", "motion": "stretches Al–O antisymmetrically"}, {"frequency_cm-1": 698, "symmetry": "A1", "relative_intensity": null, "raman_active": true, "kinetic_energy": "O 99%", "motion": "stretches Al–O symmetrically"}, {"frequency_cm-1": 704, "symmetry": "E (⊥ c)", "relative_intensity": 100, "raman_active": true, "kinetic_energy": "O 64%, Al 35%", "motion": "stretches Al–O antisymmetrically"}, {"frequency_cm-1": 711, "symmetry": "B1", "relative_intensity": null, "raman_active": true, "kinetic_energy": "O 99%", "motion": "stretches Al–O symmetrically"}, {"frequency_cm-1": 723, "symmetry": "E (⊥ c)", "relative_intensity": 0, "raman_active": true, "kinetic_energy": "O 58%, Al 41%", "motion": "stretches Al–O antisymmetrically"}, {"frequency_cm-1": 732, "symmetry": "B2", "relative_intensity": null, "raman_active": true, "kinetic_energy": "O 55%, Al 45%", "motion": "stretches Al–O antisymmetrically"}, {"frequency_cm-1": 741, "symmetry": "A2 (∥ c)", "relative_intensity": 72, "raman_active": false, "kinetic_energy": "O 53%, Al 47%", "motion": "stretches Al–O antisymmetrically"}, {"frequency_cm-1": 745, "symmetry": "B2", "relative_intensity": null, "raman_active": true, "kinetic_energy": "O 57%, Al 43%", "motion": "stretches Al–O antisymmetrically"}, {"frequency_cm-1": 817, "symmetry": "A2 (∥ c)", "relative_intensity": 0, "raman_active": false, "kinetic_energy": "O 55%, Al 44%", "motion": "stretches Al–O antisymmetrically"}]}, "structure": {"cell": {"a": 6.794, "c": 11.163}, "sites": [["Ba", "1a", 0, 0, 0], ["Sr", "1b", 0, 0, 0.5], ["Sr", "1c", 0.5, 0.5, 0], ["Sr", "1d", 0.5, 0.5, 0.5], ["Sr", "8p", 0.1689, 0.3327, 0.2513], ["Al", "2e", 0.5, 0, 0], ["Al", "2f", 0.5, 0, 0.5], ["O", "8p", 0.1423, 0.3586, 0.6015], ["O", "8p", 0.1447, 0.3625, 0.8972], ["F", "2g", 0, 0, 0.2566], ["F", "2h", 0.5, 0.5, 0.2535]], "relaxed_in": "r²SCAN", "starting_structure": "a calculated one from the Materials Project"}, "ground_state": {"method": "r²SCAN", "program": "dft", "energy_above_hull_meV_per_atom": 1, "magnetic_order": "none"}, "notes_on_the_results": {"notes": ["The Born charges, as means over directions and each element's atoms, are 2.59 for Ba, 2.46 for Sr, 2.42 for Al, −2.12 for O and −1.37 for F."]}, "run_times": {"this_property": ["r²SCAN DFPT Γ-point phonons, permittivity and Born charges with their ground state (36 atoms, 16 k-points, further k-points of its own for the field's response): 69 s on 16 vCPUs (AMD EPYC)."]}}